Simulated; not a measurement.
{"series": "Core levels of the products of the adsorption of SiH3(NiPr2) on the metals, nitrides and oxides that meet in selective deposition", "what_changes": "the surface", "about": "These values are gathered from the members' own records, and the series may have further members that aren't given here. A pair of members is compared in the methods that have both. The methods disagree on it if two put it in opposite orders, each by more than any stated margin, and it's otherwise too close to tell if one is within that margin. Signs are counted likewise. A percentage is null where the mean size is within the margin. Agreement between methods doesn't show that they're right.", "quantities": [{"quantity": "Si 2p3/2 binding energy from the Fermi level, in eV", "methods_and_checks": ["Plane-wave PAW DFT in VASP 6.6.1, as the difference of total energies with and without a core hole, corrected on a surface for the hole's periodic images. Each functional takes the same structure, which r²SCAN+rVV10 in our DFT code relaxed, mostly from a learned potential's proposal. Each element's binding energies are tied to one measured line, so the functionals' agreement on their size shows little, and it's their changes between members that test them. The runs have a frozen core, and on our test molecules r²SCAN's 2p shifts of Al, Si, P and S were on average 6 to 7% larger than all-electron PySCF's, by up to 0.6 eV, and some metals' were off by as large a share or more. A small shift whose initial- and final-state parts nearly cancel can be off by a larger one. A member with unlike atoms of an element gives the sort that its note names. Unless the quantity names an element, that atom can be of another element from one member to the next, as the one that binds comes first. Outside metals each face has its own zero, its vacuum level, so a change of binding energy between faces includes that of their potentials, and spectra wouldn't show it as it stands. Members can differ in their site and coverage, and their own records have the known errors."], "members": [{"member": "bare Cu(111)", "note": "2p3/2 of Si in C6H16NSi, bonded to 2 H and N, and to 3 Cu of the surface; its sort is unchecked against measurements", "r²SCAN": 100.02, "RPBE": 100.06, "PBEsol": 100.07}, {"member": "bare Co(0001)", "note": "2p3/2 of Si in C6H15NSi, bonded to H and N, and to 3 Co of the surface; its sort is unchecked against measurements", "r²SCAN": 99.71, "RPBE": 99.76, "PBEsol": 99.81}, {"member": "bare Ru(0001)", "note": "2p3/2 of Si in C6H14NSi, bonded to N, and to 3 Ru of the surface; its sort is unchecked against measurements", "r²SCAN": 99.12, "RPBE": 99.18, "PBEsol": 99.28}, {"member": "Ru(0001), with a quarter layer of O in hcp hollows (2×2)", "note": "2p3/2 of Si in C6H14NSi, bonded to N, and to O and 2 Ru of the surface; its sort is unchecked against measurements", "r²SCAN": 99.98, "RPBE": 100.0, "PBEsol": 100.02}, {"member": "bare Mo(110)", "note": "2p3/2 of Si in C6H16NSi, bonded to 2 H and N, and to 3 Mo of the surface; its sort is unchecked against measurements", "r²SCAN": 99.93, "RPBE": 99.97, "PBEsol": 100.01}, {"member": "Mo(110), with half a layer of O in threefold hollows (2×1)", "note": "2p3/2 of Si in C6H16NSi, bonded to 2 H and N, and to O of the surface; its sort is unchecked against measurements", "r²SCAN": 101.28, "RPBE": 101.27, "PBEsol": 101.17}, {"member": "bare W(110)", "note": "2p3/2 of Si in C6H16NSi, bonded to 3 H and N, and to 3 W of the surface; its sort is unchecked against measurements", "r²SCAN": 100.39, "RPBE": 100.41, "PBEsol": 100.41}], "agreement": {"margin": 0.1, "all methods": {"on_each_member's_sign": {"agree": 7, "disagree": 0}, "on_each_pair's_order": {"agree": 18, "disagree": 0, "too_close_to_tell": 3}}, "RPBE against r²SCAN": {"on_each_member's_sign": {"agree": 7, "disagree": 0}, "on_each_pair's_order": {"agree": 18, "disagree": 0, "too_close_to_tell": 3}, "mean_difference": 0.0314, "mean_absolute_difference_as_percent_of_the_mean_size": 0.0, "mean_absolute_difference_in_changes_between_members_as_percent_of_their_mean_size": 3.7}, "PBEsol against r²SCAN": {"on_each_member's_sign": {"agree": 7, "disagree": 0}, "on_each_pair's_order": {"agree": 18, "disagree": 0, "too_close_to_tell": 3}, "mean_difference": 0.0486, "mean_absolute_difference_as_percent_of_the_mean_size": 0.1, "mean_absolute_difference_in_changes_between_members_as_percent_of_their_mean_size": 12.7}}}, {"quantity": "shift from free SiH3(NiPr2)'s Si bonded to 3 H and N, in eV", "methods_and_checks": ["Plane-wave PAW DFT in VASP 6.6.1, as the difference of total energies with and without a core hole, corrected on a surface for the hole's periodic images. Each functional takes the same structure, which r²SCAN+rVV10 in our DFT code relaxed, mostly from a learned potential's proposal. Each element's binding energies are tied to one measured line, so the functionals' agreement on their size shows little, and it's their changes between members that test them. The runs have a frozen core, and on our test molecules r²SCAN's 2p shifts of Al, Si, P and S were on average 6 to 7% larger than all-electron PySCF's, by up to 0.6 eV, and some metals' were off by as large a share or more. A small shift whose initial- and final-state parts nearly cancel can be off by a larger one. A member with unlike atoms of an element gives the sort that its note names. Unless the quantity names an element, that atom can be of another element from one member to the next, as the one that binds comes first. Outside metals each face has its own zero, its vacuum level, so a change of binding energy between faces includes that of their potentials, and spectra wouldn't show it as it stands. Members can differ in their site and coverage, and their own records have the known errors."], "members": [{"member": "bare Cu(111)", "note": "2p3/2 of Si in C6H16NSi, bonded to 2 H and N, and to 3 Cu of the surface; counted from free SiH3(NiPr2)'s Si bonded to 3 H and N; its sort is unchecked against measurements", "r²SCAN": -1.54, "RPBE": -1.68, "PBEsol": -1.39}, {"member": "bare Co(0001)", "note": "2p3/2 of Si in C6H15NSi, bonded to H and N, and to 3 Co of the surface; counted from free SiH3(NiPr2)'s Si bonded to 3 H and N; its sort is unchecked against measurements", "r²SCAN": -1.68, "RPBE": -1.81, "PBEsol": -1.47}, {"member": "bare Ru(0001)", "note": "2p3/2 of Si in C6H14NSi, bonded to N, and to 3 Ru of the surface; counted from free SiH3(NiPr2)'s Si bonded to 3 H and N; its sort is unchecked against measurements", "r²SCAN": -2.24, "RPBE": -2.3, "PBEsol": -1.93}, {"member": "Ru(0001), with a quarter layer of O in hcp hollows (2×2)", "note": "2p3/2 of Si in C6H14NSi, bonded to N, and to O and 2 Ru of the surface; counted from free SiH3(NiPr2)'s Si bonded to 3 H and N; its sort is unchecked against measurements", "r²SCAN": -1.22, "RPBE": -1.33, "PBEsol": -1.06}, {"member": "bare Mo(110)", "note": "2p3/2 of Si in C6H16NSi, bonded to 2 H and N, and to 3 Mo of the surface; counted from free SiH3(NiPr2)'s Si bonded to 3 H and N; its sort is unchecked against measurements", "r²SCAN": -1.85, "RPBE": -1.93, "PBEsol": -1.63}, {"member": "Mo(110), with half a layer of O in threefold hollows (2×1)", "note": "2p3/2 of Si in C6H16NSi, bonded to 2 H and N, and to O of the surface; counted from free SiH3(NiPr2)'s Si bonded to 3 H and N; its sort is unchecked against measurements", "r²SCAN": -0.04, "RPBE": -0.18, "PBEsol": -0.06}, {"member": "bare W(110)", "note": "2p3/2 of Si in C6H16NSi, bonded to 3 H and N, and to 3 W of the surface; counted from free SiH3(NiPr2)'s Si bonded to 3 H and N; its sort is unchecked against measurements", "r²SCAN": -1.11, "RPBE": -1.26, "PBEsol": -1.06}, {"member": "amorphous SiO₂ with 4.1 OH per nm²", "note": "2p3/2 of Si in C6H16NSi, bonded to 2 H and N, and to O of the surface; counted from free SiH3(NiPr2)'s Si bonded to 3 H and N; its sort is unchecked against measurements", "r²SCAN": 1.1, "HSE06": 1.12, "PBEsol": 1.0}], "agreement": {"margin": 0.1, "all methods": {"on_each_member's_sign": {"agree": 7, "disagree": 0, "too_close_to_tell": 1}, "on_each_pair's_order": {"agree": 26, "disagree": 0, "too_close_to_tell": 2}}, "PBEsol against r²SCAN": {"on_each_member's_sign": {"agree": 7, "disagree": 0, "too_close_to_tell": 1}, "on_each_pair's_order": {"agree": 26, "disagree": 0, "too_close_to_tell": 2}, "mean_difference": 0.123, "mean_absolute_difference_as_percent_of_the_mean_size": 11.3, "mean_absolute_difference_in_changes_between_members_as_percent_of_their_mean_size": 13.2}, "RPBE against r²SCAN": {"on_each_member's_sign": {"agree": 6, "disagree": 0, "too_close_to_tell": 1}, "on_each_pair's_order": {"agree": 20, "disagree": 0, "too_close_to_tell": 1}, "mean_difference": -0.116, "mean_absolute_difference_as_percent_of_the_mean_size": 8.4, "mean_absolute_difference_in_changes_between_members_as_percent_of_their_mean_size": 4.9}}}, {"quantity": "N 1s binding energy from the Fermi level, in eV", "methods_and_checks": ["Plane-wave PAW DFT in VASP 6.6.1, as the difference of total energies with and without a core hole, corrected on a surface for the hole's periodic images. Each functional takes the same structure, which r²SCAN+rVV10 in our DFT code relaxed, mostly from a learned potential's proposal. Each element's binding energies are tied to one measured line, so the functionals' agreement on their size shows little, and it's their changes between members that test them. The runs have a frozen core, and on our test molecules r²SCAN's 2p shifts of Al, Si, P and S were on average 6 to 7% larger than all-electron PySCF's, by up to 0.6 eV, and some metals' were off by as large a share or more. A small shift whose initial- and final-state parts nearly cancel can be off by a larger one. A member with unlike atoms of an element gives the sort that its note names. Unless the quantity names an element, that atom can be of another element from one member to the next, as the one that binds comes first. Outside metals each face has its own zero, its vacuum level, so a change of binding energy between faces includes that of their potentials, and spectra wouldn't show it as it stands. Members can differ in their site and coverage, and their own records have the known errors."], "members": [{"member": "bare Cu(111)", "note": "1s of N in C6H16NSi, bonded to 2 C and Si; its sort is unchecked against measurements", "r²SCAN": 397.85, "RPBE": 397.91, "PBEsol": 398.0}, {"member": "bare Co(0001)", "note": "1s of N in C6H15NSi, bonded to 2 C and Si; its own record has a doubt; its sort is unchecked against measurements. With a hole in every cell the work function is under 2 eV, so the species probably draws too many electrons.", "r²SCAN": 398.27, "RPBE": 398.31, "PBEsol": 398.4}, {"member": "bare Ru(0001)", "note": "1s of N in C6H14NSi, bonded to 2 C and Si; its sort is unchecked against measurements", "r²SCAN": 397.78, "RPBE": 397.85, "PBEsol": 397.94}, {"member": "Ru(0001), with a quarter layer of O in hcp hollows (2×2)", "note": "1s of N in C6H14NSi, bonded to 2 C and Si; its sort is unchecked against measurements", "r²SCAN": 397.6, "RPBE": 397.68, "PBEsol": 397.79}, {"member": "bare Mo(110)", "note": "1s of N in C6H16NSi, bonded to 2 C and Si; its sort is unchecked against measurements", "r²SCAN": 397.94, "RPBE": 398.0, "PBEsol": 398.12}, {"member": "Mo(110), with half a layer of O in threefold hollows (2×1)", "note": "1s of N in C6H16NSi, bonded to 2 C and Si; its own record has a doubt; its sort is unchecked against measurements. With a hole in every cell the work function is under 2 eV, so the species probably draws too many electrons.", "r²SCAN": 398.34, "RPBE": 398.41, "PBEsol": 398.47}, {"member": "bare W(110)", "note": "1s of N in C6H16NSi, bonded to 2 C and Si, and to W of the surface; its sort is unchecked against measurements", "r²SCAN": 398.54, "RPBE": 398.61, "PBEsol": 398.75}], "agreement": {"margin": 0.1, "all methods": {"on_each_member's_sign": {"agree": 7, "disagree": 0}, "on_each_pair's_order": {"agree": 18, "disagree": 0, "too_close_to_tell": 3}}, "RPBE against r²SCAN": {"on_each_member's_sign": {"agree": 7, "disagree": 0}, "on_each_pair's_order": {"agree": 18, "disagree": 0, "too_close_to_tell": 3}, "mean_difference": 0.0643, "mean_absolute_difference_as_percent_of_the_mean_size": 0.0, "mean_absolute_difference_in_changes_between_members_as_percent_of_their_mean_size": 3.4}, "PBEsol against r²SCAN": {"on_each_member's_sign": {"agree": 7, "disagree": 0}, "on_each_pair's_order": {"agree": 18, "disagree": 0, "too_close_to_tell": 3}, "mean_difference": 0.164, "mean_absolute_difference_as_percent_of_the_mean_size": 0.0, "mean_absolute_difference_in_changes_between_members_as_percent_of_their_mean_size": 8.9}}}, {"quantity": "shift from free SiH3(NiPr2)'s N bonded to 2 C and Si, in eV", "methods_and_checks": ["Plane-wave PAW DFT in VASP 6.6.1, as the difference of total energies with and without a core hole, corrected on a surface for the hole's periodic images. Each functional takes the same structure, which r²SCAN+rVV10 in our DFT code relaxed, mostly from a learned potential's proposal. Each element's binding energies are tied to one measured line, so the functionals' agreement on their size shows little, and it's their changes between members that test them. The runs have a frozen core, and on our test molecules r²SCAN's 2p shifts of Al, Si, P and S were on average 6 to 7% larger than all-electron PySCF's, by up to 0.6 eV, and some metals' were off by as large a share or more. A small shift whose initial- and final-state parts nearly cancel can be off by a larger one. A member with unlike atoms of an element gives the sort that its note names. Unless the quantity names an element, that atom can be of another element from one member to the next, as the one that binds comes first. Outside metals each face has its own zero, its vacuum level, so a change of binding energy between faces includes that of their potentials, and spectra wouldn't show it as it stands. Members can differ in their site and coverage, and their own records have the known errors."], "members": [{"member": "bare Cu(111)", "note": "1s of N in C6H16NSi, bonded to 2 C and Si; counted from free SiH3(NiPr2)'s N bonded to 2 C and Si; its sort is unchecked against measurements", "r²SCAN": -0.93, "RPBE": -1.08, "PBEsol": -0.88}, {"member": "bare Co(0001)", "note": "1s of N in C6H15NSi, bonded to 2 C and Si; counted from free SiH3(NiPr2)'s N bonded to 2 C and Si; its own record has a doubt; its sort is unchecked against measurements. With a hole in every cell the work function is under 2 eV, so the species probably draws too many electrons.", "r²SCAN": -0.34, "RPBE": -0.5, "PBEsol": -0.31}, {"member": "bare Ru(0001)", "note": "1s of N in C6H14NSi, bonded to 2 C and Si; counted from free SiH3(NiPr2)'s N bonded to 2 C and Si; its sort is unchecked against measurements", "r²SCAN": -0.8, "RPBE": -0.88, "PBEsol": -0.69}, {"member": "Ru(0001), with a quarter layer of O in hcp hollows (2×2)", "note": "1s of N in C6H14NSi, bonded to 2 C and Si; counted from free SiH3(NiPr2)'s N bonded to 2 C and Si; its sort is unchecked against measurements", "r²SCAN": -0.82, "RPBE": -0.89, "PBEsol": -0.71}, {"member": "bare Mo(110)", "note": "1s of N in C6H16NSi, bonded to 2 C and Si; counted from free SiH3(NiPr2)'s N bonded to 2 C and Si; its sort is unchecked against measurements", "r²SCAN": -1.05, "RPBE": -1.14, "PBEsol": -0.95}, {"member": "Mo(110), with half a layer of O in threefold hollows (2×1)", "note": "1s of N in C6H16NSi, bonded to 2 C and Si; counted from free SiH3(NiPr2)'s N bonded to 2 C and Si; its own record has a doubt; its sort is unchecked against measurements. With a hole in every cell the work function is under 2 eV, so the species probably draws too many electrons.", "r²SCAN": -0.2, "RPBE": -0.27, "PBEsol": -0.19}, {"member": "bare W(110)", "note": "1s of N in C6H16NSi, bonded to 2 C and Si, and to W of the surface; counted from free SiH3(NiPr2)'s N bonded to 2 C and Si; its sort is unchecked against measurements", "r²SCAN": -0.17, "RPBE": -0.3, "PBEsol": -0.14}, {"member": "amorphous SiO₂ with 4.1 OH per nm²", "note": "1s of N in C6H16NSi, bonded to 2 C and Si; counted from free SiH3(NiPr2)'s N bonded to 2 C and Si; its sort is unchecked against measurements", "r²SCAN": 0.66, "HSE06": 0.69, "PBEsol": 0.63}], "agreement": {"margin": 0.1, "all methods": {"on_each_member's_sign": {"agree": 8, "disagree": 0}, "on_each_pair's_order": {"agree": 25, "disagree": 0, "too_close_to_tell": 3}}, "PBEsol against r²SCAN": {"on_each_member's_sign": {"agree": 8, "disagree": 0}, "on_each_pair's_order": {"agree": 25, "disagree": 0, "too_close_to_tell": 3}, "mean_difference": 0.0513, "mean_absolute_difference_as_percent_of_the_mean_size": 9.5, "mean_absolute_difference_in_changes_between_members_as_percent_of_their_mean_size": 9.5}, "RPBE against r²SCAN": {"on_each_member's_sign": {"agree": 7, "disagree": 0}, "on_each_pair's_order": {"agree": 18, "disagree": 0, "too_close_to_tell": 3}, "mean_difference": -0.107, "mean_absolute_difference_as_percent_of_the_mean_size": 17.4, "mean_absolute_difference_in_changes_between_members_as_percent_of_their_mean_size": 10.5}}}, {"quantity": "C 1s binding energy from the Fermi level, in eV", "methods_and_checks": ["Plane-wave PAW DFT in VASP 6.6.1, as the difference of total energies with and without a core hole, corrected on a surface for the hole's periodic images. Each functional takes the same structure, which r²SCAN+rVV10 in our DFT code relaxed, mostly from a learned potential's proposal. Each element's binding energies are tied to one measured line, so the functionals' agreement on their size shows little, and it's their changes between members that test them. The runs have a frozen core, and on our test molecules r²SCAN's 2p shifts of Al, Si, P and S were on average 6 to 7% larger than all-electron PySCF's, by up to 0.6 eV, and some metals' were off by as large a share or more. A small shift whose initial- and final-state parts nearly cancel can be off by a larger one. A member with unlike atoms of an element gives the sort that its note names. Unless the quantity names an element, that atom can be of another element from one member to the next, as the one that binds comes first. Outside metals each face has its own zero, its vacuum level, so a change of binding energy between faces includes that of their potentials, and spectra wouldn't show it as it stands. Members can differ in their site and coverage, and their own records have the known errors."], "members": [{"member": "bare Cu(111)", "note": "1s of C in C6H16NSi, bonded to H, N and 2 C; its own record has a doubt; its sort is unchecked against measurements. With a hole in every cell the work function is under 2 eV, so the species probably draws too many electrons.", "r²SCAN": 286.05, "RPBE": 286.12, "PBEsol": 286.07}, {"member": "bare Co(0001)", "note": "1s of C in C6H15NSi, bonded to H, N and 2 C; its own record has a doubt; its sort is unchecked against measurements. With a hole in every cell the work function is under 2 eV, so the species probably draws too many electrons.", "r²SCAN": 285.98, "RPBE": 286.01, "PBEsol": 285.97}, {"member": "bare Ru(0001)", "note": "1s of C in C6H14NSi, bonded to H, N and 2 C; its own record has a doubt; its sort is unchecked against measurements. With a hole in every cell the work function is under 2 eV, so the species probably draws too many electrons.", "r²SCAN": 285.82, "RPBE": 285.86, "PBEsol": 285.83}, {"member": "Ru(0001), with a quarter layer of O in hcp hollows (2×2)", "note": "1s of C in C6H14NSi, bonded to H, N and 2 C; its own record has a doubt; its sort is unchecked against measurements. With a hole in every cell the work function is under 2 eV, so the species probably draws too many electrons.", "r²SCAN": 285.59, "RPBE": 285.67, "PBEsol": 285.66}, {"member": "bare Mo(110)", "note": "1s of C in C6H16NSi, bonded to H, N and 2 C; its own record has a doubt; its sort is unchecked against measurements. With a hole in every cell the work function is under 2 eV, so the species probably draws too many electrons.", "r²SCAN": 286.0, "RPBE": 286.04, "PBEsol": 286.04}, {"member": "Mo(110), with half a layer of O in threefold hollows (2×1)", "note": "1s of C in C6H16NSi, bonded to H, N and 2 C; its own record has a doubt; its sort is unchecked against measurements. With a hole in every cell the work function is under 2 eV, so the species probably draws too many electrons.", "r²SCAN": 285.86, "RPBE": 285.92, "PBEsol": 285.88}, {"member": "bare W(110)", "note": "1s of C in C6H16NSi, bonded to 2 H and C, and to 2 W of the surface; its sort is unchecked against measurements", "r²SCAN": 283.92, "RPBE": 284.01, "PBEsol": 284.1}]}, {"quantity": "shift from free SiH3(NiPr2)'s C bonded to H, N and 2 C, in eV", "methods_and_checks": ["Plane-wave PAW DFT in VASP 6.6.1, as the difference of total energies with and without a core hole, corrected on a surface for the hole's periodic images. Each functional takes the same structure, which r²SCAN+rVV10 in our DFT code relaxed, mostly from a learned potential's proposal. Each element's binding energies are tied to one measured line, so the functionals' agreement on their size shows little, and it's their changes between members that test them. The runs have a frozen core, and on our test molecules r²SCAN's 2p shifts of Al, Si, P and S were on average 6 to 7% larger than all-electron PySCF's, by up to 0.6 eV, and some metals' were off by as large a share or more. A small shift whose initial- and final-state parts nearly cancel can be off by a larger one. A member with unlike atoms of an element gives the sort that its note names. Unless the quantity names an element, that atom can be of another element from one member to the next, as the one that binds comes first. Outside metals each face has its own zero, its vacuum level, so a change of binding energy between faces includes that of their potentials, and spectra wouldn't show it as it stands. Members can differ in their site and coverage, and their own records have the known errors."], "members": [{"member": "bare Cu(111)", "note": "1s of C in C6H16NSi, bonded to H, N and 2 C; counted from free SiH3(NiPr2)'s C bonded to H, N and 2 C; its own record has a doubt; its sort is unchecked against measurements. With a hole in every cell the work function is under 2 eV, so the species probably draws too many electrons.", "r²SCAN": -0.46, "RPBE": -0.55, "PBEsol": -0.43}, {"member": "bare Co(0001)", "note": "1s of C in C6H15NSi, bonded to H, N and 2 C; counted from free SiH3(NiPr2)'s C bonded to H, N and 2 C; its own record has a doubt; its sort is unchecked against measurements. With a hole in every cell the work function is under 2 eV, so the species probably draws too many electrons.", "r²SCAN": -0.36, "RPBE": -0.49, "PBEsol": -0.35}, {"member": "bare Ru(0001)", "note": "1s of C in C6H14NSi, bonded to H, N and 2 C; counted from free SiH3(NiPr2)'s C bonded to H, N and 2 C; its own record has a doubt; its sort is unchecked against measurements. With a hole in every cell the work function is under 2 eV, so the species probably draws too many electrons.", "r²SCAN": -0.49, "RPBE": -0.56, "PBEsol": -0.42}, {"member": "Ru(0001), with a quarter layer of O in hcp hollows (2×2)", "note": "1s of C in C6H14NSi, bonded to H, N and 2 C; counted from free SiH3(NiPr2)'s C bonded to H, N and 2 C; its own record has a doubt; its sort is unchecked against measurements. With a hole in every cell the work function is under 2 eV, so the species probably draws too many electrons.", "r²SCAN": -0.56, "RPBE": -0.6, "PBEsol": -0.47}, {"member": "bare Mo(110)", "note": "1s of C in C6H16NSi, bonded to H, N and 2 C; counted from free SiH3(NiPr2)'s C bonded to H, N and 2 C; its own record has a doubt; its sort is unchecked against measurements. With a hole in every cell the work function is under 2 eV, so the species probably draws too many electrons.", "r²SCAN": -0.72, "RPBE": -0.8, "PBEsol": -0.65}, {"member": "Mo(110), with half a layer of O in threefold hollows (2×1)", "note": "1s of C in C6H16NSi, bonded to H, N and 2 C; counted from free SiH3(NiPr2)'s C bonded to H, N and 2 C; its own record has a doubt; its sort is unchecked against measurements. With a hole in every cell the work function is under 2 eV, so the species probably draws too many electrons.", "r²SCAN": -0.4, "RPBE": -0.46, "PBEsol": -0.39}, {"member": "bare W(110)", "note": "1s of C in C6H16NSi, bonded to H, N and 2 C; counted from free SiH3(NiPr2)'s C bonded to H, N and 2 C; its sort is unchecked against measurements", "r²SCAN": -0.79, "RPBE": -0.93, "PBEsol": -0.78}, {"member": "amorphous SiO₂ with 4.1 OH per nm²", "note": "1s of C in C6H16NSi, bonded to H, N and 2 C; counted from free SiH3(NiPr2)'s C bonded to H, N and 2 C; its sort is unchecked against measurements", "r²SCAN": 0.18, "HSE06": 0.2, "PBEsol": 0.12}], "agreement": {"margin": 0.1, "all methods": {"on_each_member's_sign": {"agree": 8, "disagree": 0}, "on_each_pair's_order": {"agree": 18, "disagree": 0, "too_close_to_tell": 10}}, "PBEsol against r²SCAN": {"on_each_member's_sign": {"agree": 8, "disagree": 0}, "on_each_pair's_order": {"agree": 18, "disagree": 0, "too_close_to_tell": 10}, "mean_difference": 0.0288, "mean_absolute_difference_as_percent_of_the_mean_size": 8.8, "mean_absolute_difference_in_changes_between_members_as_percent_of_their_mean_size": 17.0}, "RPBE against r²SCAN": {"on_each_member's_sign": {"agree": 7, "disagree": 0}, "on_each_pair's_order": {"agree": 12, "disagree": 0, "too_close_to_tell": 9}, "mean_difference": -0.0871, "mean_absolute_difference_as_percent_of_the_mean_size": 16.1, "mean_absolute_difference_in_changes_between_members_as_percent_of_their_mean_size": 22.7}}}, {"quantity": "shift from free SiH3(NiPr2)'s C bonded to 3 H and C, in eV", "methods_and_checks": ["Plane-wave PAW DFT in VASP 6.6.1, as the difference of total energies with and without a core hole, corrected on a surface for the hole's periodic images. Each functional takes the same structure, which r²SCAN+rVV10 in our DFT code relaxed, mostly from a learned potential's proposal. Each element's binding energies are tied to one measured line, so the functionals' agreement on their size shows little, and it's their changes between members that test them. The runs have a frozen core, and on our test molecules r²SCAN's 2p shifts of Al, Si, P and S were on average 6 to 7% larger than all-electron PySCF's, by up to 0.6 eV, and some metals' were off by as large a share or more. A small shift whose initial- and final-state parts nearly cancel can be off by a larger one. A member with unlike atoms of an element gives the sort that its note names. Unless the quantity names an element, that atom can be of another element from one member to the next, as the one that binds comes first. Outside metals each face has its own zero, its vacuum level, so a change of binding energy between faces includes that of their potentials, and spectra wouldn't show it as it stands. Members can differ in their site and coverage, and their own records have the known errors."], "members": [{"member": "bare Cu(111)", "note": "1s of C in C6H16NSi, bonded to 3 H and C; counted from free SiH3(NiPr2)'s C bonded to 3 H and C; its own record has a doubt; its sort is unchecked against measurements. With a hole in every cell the work function is under 2 eV, so the species probably draws too many electrons.", "r²SCAN": -0.09, "RPBE": -0.3, "PBEsol": -0.12}, {"member": "bare Co(0001)", "note": "1s of C in C6H15NSi, bonded to 3 H and C; counted from free SiH3(NiPr2)'s C bonded to 3 H and C; its own record has a doubt; its sort is unchecked against measurements. With a hole in every cell the work function is under 2 eV, so the species probably draws too many electrons.", "r²SCAN": 0.03, "RPBE": -0.15, "PBEsol": -0.01}, {"member": "bare Ru(0001)", "note": "1s of C in C6H14NSi, bonded to 3 H and C; counted from free SiH3(NiPr2)'s C bonded to 3 H and C; its own record has a doubt; its sort is unchecked against measurements. With a hole in every cell the work function is under 2 eV, so the species probably draws too many electrons.", "r²SCAN": -0.67, "RPBE": -0.73, "PBEsol": -0.63}, {"member": "Ru(0001), with a quarter layer of O in hcp hollows (2×2)", "note": "1s of C in C6H14NSi, bonded to 3 H and C; counted from free SiH3(NiPr2)'s C bonded to 3 H and C; its own record has a doubt; its sort is unchecked against measurements. With a hole in every cell the work function is under 2 eV, so the species probably draws too many electrons.", "r²SCAN": -0.63, "RPBE": -0.63, "PBEsol": -0.56}, {"member": "bare Mo(110)", "note": "1s of C in C6H16NSi, bonded to 3 H and C; counted from free SiH3(NiPr2)'s C bonded to 3 H and C; its own record has a doubt; its sort is unchecked against measurements", "r²SCAN": -1.03, "RPBE": -1.12, "PBEsol": -0.99}, {"member": "Mo(110), with half a layer of O in threefold hollows (2×1)", "note": "1s of C in C6H16NSi, bonded to 3 H and C; counted from free SiH3(NiPr2)'s C bonded to 3 H and C; its own record has a doubt; its sort is unchecked against measurements. With a hole in every cell the work function is under 2 eV, so the species probably draws too many electrons.", "r²SCAN": 0.13, "RPBE": 0.01, "PBEsol": 0.1}, {"member": "bare W(110)", "note": "1s of C in C6H16NSi, bonded to 2 H and C, and to 2 W of the surface; counted from free SiH3(NiPr2)'s C bonded to 3 H and C; its sort is unchecked against measurements", "r²SCAN": -1.47, "RPBE": -1.57, "PBEsol": -1.31}, {"member": "amorphous SiO₂ with 4.1 OH per nm²", "note": "1s of C in C6H16NSi, bonded to 3 H and C; counted from free SiH3(NiPr2)'s C bonded to 3 H and C; its sort is unchecked against measurements", "r²SCAN": -0.16, "HSE06": -0.16, "PBEsol": -0.23}], "agreement": {"margin": 0.1, "all methods": {"on_each_member's_sign": {"agree": 5, "disagree": 0, "too_close_to_tell": 3}, "on_each_pair's_order": {"agree": 25, "disagree": 0, "too_close_to_tell": 3}}, "PBEsol against r²SCAN": {"on_each_member's_sign": {"agree": 5, "disagree": 0, "too_close_to_tell": 3}, "on_each_pair's_order": {"agree": 25, "disagree": 0, "too_close_to_tell": 3}, "mean_difference": 0.0175, "mean_absolute_difference_as_percent_of_the_mean_size": 11.4, "mean_absolute_difference_in_changes_between_members_as_percent_of_their_mean_size": 13.0}, "RPBE against r²SCAN": {"on_each_member's_sign": {"agree": 4, "disagree": 0, "too_close_to_tell": 3}, "on_each_pair's_order": {"agree": 19, "disagree": 0, "too_close_to_tell": 2}, "mean_difference": -0.109, "mean_absolute_difference_as_percent_of_the_mean_size": 18.8, "mean_absolute_difference_in_changes_between_members_as_percent_of_their_mean_size": 12.0}}}, {"quantity": "shift from the substrate's own line, of a surface atom that the species has changed, in eV", "methods_and_checks": ["Plane-wave PAW DFT in VASP 6.6.1, as the difference of total energies with and without a core hole, corrected on a surface for the hole's periodic images. Each functional takes the same structure, which r²SCAN+rVV10 in our DFT code relaxed, mostly from a learned potential's proposal. Each element's binding energies are tied to one measured line, so the functionals' agreement on their size shows little, and it's their changes between members that test them. The runs have a frozen core, and on our test molecules r²SCAN's 2p shifts of Al, Si, P and S were on average 6 to 7% larger than all-electron PySCF's, by up to 0.6 eV, and some metals' were off by as large a share or more. A small shift whose initial- and final-state parts nearly cancel can be off by a larger one. A member with unlike atoms of an element gives the sort that its note names. Unless the quantity names an element, that atom can be of another element from one member to the next, as the one that binds comes first. Outside metals each face has its own zero, its vacuum level, so a change of binding energy between faces includes that of their potentials, and spectra wouldn't show it as it stands. Members can differ in their site and coverage, and their own records have the known errors."], "members": [{"member": "bare Cu(111)", "note": "2p3/2 of surface Cu bonded to 9 Cu, and to Si of the species; the mean of 1 at -0.06 and 1 at 0.26 in r²SCAN; its sort is unchecked against measurements", "r²SCAN": 0.1, "RPBE": 0.1, "PBEsol": 0.09}, {"member": "bare Co(0001)", "note": "2p3/2 of surface Co bonded to H and 9 Co, and to Si of the species; its own record has a doubt; its sort is unchecked against measurements", "r²SCAN": -0.04, "RPBE": 0.0, "PBEsol": -0.03}, {"member": "bare Ru(0001)", "note": "3d5/2 of surface Ru bonded to H and 9 Ru, and to Si of the species; its sort is unchecked against measurements", "r²SCAN": -0.37, "RPBE": -0.36, "PBEsol": -0.37}, {"member": "Ru(0001), with a quarter layer of O in hcp hollows (2×2)", "note": "3d5/2 of surface Ru bonded to H and 9 Ru, and to Si of the species; its sort is unchecked against measurements", "r²SCAN": -0.13, "RPBE": -0.13, "PBEsol": -0.16}, {"member": "bare Mo(110)", "note": "3d5/2 of surface Mo bonded to H and 10 Mo, and to Si of the species; its sort is unchecked against measurements", "r²SCAN": -0.24, "RPBE": -0.25, "PBEsol": -0.25}, {"member": "Mo(110), with half a layer of O in threefold hollows (2×1)", "note": "3d5/2 of surface Mo bonded to O, H and 10 Mo; its sort is unchecked against measurements", "r²SCAN": 0.14, "RPBE": 0.09, "PBEsol": 0.09}, {"member": "bare W(110)", "note": "4f7/2 of surface W bonded to H and 10 W, and to C of the species; its sort is unchecked against measurements", "r²SCAN": -0.17, "RPBE": -0.16, "PBEsol": -0.16}, {"member": "amorphous SiO₂ with 4.1 OH per nm²", "note": "1s of surface O bonded to Si, and to Si of the species; its sort is unchecked against measurements", "r²SCAN": -0.07, "HSE06": -0.06, "PBEsol": -0.03}], "agreement": {"margin": 0.1, "all methods": {"on_each_member's_sign": {"agree": 4, "disagree": 0, "too_close_to_tell": 4}, "on_each_pair's_order": {"agree": 18, "disagree": 0, "too_close_to_tell": 10}}, "PBEsol against r²SCAN": {"on_each_member's_sign": {"agree": 4, "disagree": 0, "too_close_to_tell": 4}, "on_each_pair's_order": {"agree": 20, "disagree": 0, "too_close_to_tell": 8}, "mean_difference": -0.005, "mean_absolute_difference_as_percent_of_the_mean_size": 12.7, "mean_absolute_difference_in_changes_between_members_as_percent_of_their_mean_size": 15.7}, "RPBE against r²SCAN": {"on_each_member's_sign": {"agree": 4, "disagree": 0, "too_close_to_tell": 3}, "on_each_pair's_order": {"agree": 15, "disagree": 0, "too_close_to_tell": 6}, "mean_difference": 0.0, "mean_absolute_difference_as_percent_of_the_mean_size": 10.1, "mean_absolute_difference_in_changes_between_members_as_percent_of_their_mean_size": 13.7}}}]}